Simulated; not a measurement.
{"subject": "Segregation of Si in place of Al to the metastable form of the coincidence interface of IrAl(110) with O-terminated α-quartz SiO2(0001)", "series": ["Guests in place of Al at the metastable form of the coincidence interface of IrAl(110) with O-terminated α-quartz SiO2(0001), in which the guest changes", "Si in place of Al at the interfaces of IrAl (CsCl type), in which the other material or the faces that meet changes"], "method": "Plane-wave PAW r²SCAN, at a cutoff of 570 eV, with no spin–orbit coupling, zero-point energy or entropy. The periodic cell has 228 sites and one guest for every 1.27 nm² of the interface, 8.5 Å from its images. Its size is fixed, and its second interface, whose atoms are held, is 12.9 Å away across the IrAl. The learned potential PET-MAD proposed forms at the interface from 70 starts. r²SCAN relaxed 8 of those forms, mostly the likeliest to be lowest. The perfect crystal, in a cell of 128 sites, was searched likewise. Throughout, the perfect crystal included, the guest replaces one Al atom. It may prefer another sort of site, which isn't compared here. A guest beside a vacancy wasn't tried, and a large one may lie lower there. Nor was it tried on the sites of the SiO2 or inside that, where it may lie lower. Relaxations ran to 0.015 eV/Å, looser than the program's default, on 3 k-points with a Gaussian smearing of 0.25 eV. Each energy is a single point on 19 k-points, at a smearing of 0.15 eV, with a search for lower electronic states, extrapolated to no smearing. In those the program solves a few k-points and interpolates to the rest, which isn't its default, and the search's trials take a coarser mesh. The other cells' meshes are about as dense. The other methods are such single points on r²SCAN's lowest structures, scaled to their own volume of IrAl: PBEsol (510 eV, lengths × 0.9984) and RPBE (510 eV, lengths × 1.0128). Neighbours are an element's atoms up to 1.25 times as far as its nearest. A segregation energy is a form's energy less that of the guest's lowest form in the perfect crystal, so a negative one means that the interface binds it. Whether the guest would dissolve or precipitate isn't tested.", "known_errors": "In our tests on 6 cases at interfaces, twice the area moved the lowest segregation energy by 0.04 eV on average (8% of the mean size, and at most 0.11 eV), and the change in the work of separation by 0.07 eV on average (8% of the mean size, and at most 0.18 eV). Harder searches on other potentials found a form over 0.05 eV lower, in the bulk or at the interface, in none of 20 random cases, and on the faces in 4 of 20. None of those tests had a compound wire or SiO2. Perfect IrAl is barely stable against vacancies, and in r²SCAN slightly unstable. ", "lab_check": "Too few measurements could be compared to pass or fail our segregation energies at interfaces. Against the only one, a loosely measured enthalpy at Al's interface with Al₂O₃, r²SCAN bound the guest too weakly, by 57% of the measured size.", "clean_interface": {"method": "r²SCAN", "surface_cells_of_wire_and_partner": [10, 6], "angle_between_their_shortest_lattice_vectors_deg": 0.0, "wire_strain_percent": 0, "partner_principal_strains_percent": [1.4, -0.6], "wire_thickness_A": 12.9, "partner_thickness_A": 11.5, "wire_atoms_in_a_full_layer": 20, "wire_atoms_added_at_the_interface": 6, "wires_outer_layers": [{"atoms": 6, "spacing_from_the_partners_first_layer_A": 0.52}, {"atoms": 20, "spacing_from_the_partners_first_layer_A": 2.44}], "pairs_across_the_interface": {"Al-O": {"shortest_A": 1.7, "within_2.24_A": {"pairs_per_nm2": 13.4, "mean_A": 1.83}}, "Al-Si": {"shortest_A": 3.05}, "Ir-O": {"shortest_A": 2.27, "within_2.48_A": {"pairs_per_nm2": 0.8, "mean_A": 2.27}}, "Ir-Si": {"shortest_A": 3.68}}, "work_of_separation_J_m2": 6.34, "parted_face": "The faces keep the interface's own arrangement or number of atoms, so they aren't both perfect.", "work_of_adhesion_against_a_perfect_face_J_m2": 5.12, "work_of_parting_one_layer_within_the_wire_J_m2": 3.81, "bonds_that_the_partners_bare_face_formed_A": {"O-O": [1.61, 1.61, 1.61, 1.61, 1.62, 1.62]}, "partner": "Every layer of it has distorted, by 0.19 to 0.88 Å.", "found_by": "learned potentials' searches over translations and the number of the wire's formula units, with the lowest forms relaxed in r²SCAN. The orientation and termination were chosen, and the interface was kept sharp.", "antisites": "The clean interface already has Ir on sites of the crystal's Al (1.3 to 1.4 Å from the plane). Sites here are named by their atoms in the clean cell. So a guest or vacancy in such an atom's place is really on the other sublattice, and its binding includes that antisite's removal, while the other element in its place restores the crystal's order."}, "doubts": ["Some of these results are doubtful; see the notes after them."], "in_the_perfect_crystal": [{"form": "in place of Al", "r²SCAN": {"site_without_the_guest": {"neighbours": "8 Ir at a mean 2.59 Å and 6 Al at a mean 2.99 Å", "Voronoi_volume_A3": 13.4}, "guest_to_neighbours_A": {"Ir": [2.55, 2.55, 2.55, 2.55, 2.55, 2.55, 2.55, 2.55], "Al": [3.02, 3.02, 3.02, 3.02, 3.02, 3.02]}, "guest_Voronoi_volume_A3": 13.0, "largest_move_of_the_host_A": 0.05, "guest_Bader_charge_e": 1.26}}], "at_the_interface": [{"form": "in place of Al, 1.6 Å from the plane", "such_places_per_nm2": 0.79, "r²SCAN": {"site_without_the_guest": {"neighbours": "6 Ir at a mean 2.58 Å, 5 Al at a mean 3.05 Å and 3 O at a mean 3.64 Å", "Voronoi_volume_A3": 17.2}, "guest_to_neighbours_A": {"Ir": [2.43, 2.44, 2.46, 2.48, 2.51, 2.62], "Al": [2.95, 2.97, 3.0, 3.07, 3.44]}, "guest_Voronoi_volume_A3": 16.2, "largest_move_of_the_host_A": 0.12, "guest_Bader_charge_e": 1.14, "segregation_energy_eV": -1.43}}, {"form": "in place of Al, 0.3 Å from the plane, towards the SiO2", "such_places_per_nm2": 0.79, "r²SCAN": {"site_without_the_guest": {"neighbours": "2 O at a mean 1.74 Å", "Voronoi_volume_A3": 14.4}, "guest_to_neighbours_A": {"O": [1.65, 1.67]}, "guest_Voronoi_volume_A3": 12.9, "largest_move_of_the_host_A": 0.21, "guest_Bader_charge_e": 2.34, "segregation_energy_eV": -1.27}}, {"form": "in place of Al, 0.4 Å from the plane, towards the SiO2", "such_places_per_nm2": 0.79, "r²SCAN": {"site_without_the_guest": {"neighbours": "2 O at a mean 1.76 Å", "Voronoi_volume_A3": 14.0}, "guest_to_neighbours_A": {"O": [1.64, 1.66]}, "guest_Voronoi_volume_A3": 12.4, "largest_move_of_the_host_A": 0.53, "guest_Bader_charge_e": 2.37, "segregation_energy_eV": -1.21}}, {"form": "in place of Al, 1.5 Å from the plane", "such_places_per_nm2": 0.79, "r²SCAN": {"site_without_the_guest": {"neighbours": "7 Ir at a mean 2.64 Å and 4 Al at a mean 3.07 Å", "Voronoi_volume_A3": 17.5}, "guest_to_neighbours_A": {"Ir": [2.45, 2.47, 2.52, 2.54, 2.55, 2.65, 2.85], "Al": [2.99, 3.0, 3.0, 3.36]}, "guest_Voronoi_volume_A3": 16.7, "largest_move_of_the_host_A": 0.12, "guest_Bader_charge_e": 0.95, "segregation_energy_eV": -1.21}}, {"form": "in place of Al, 3.6 Å from the plane", "such_places_per_nm2": 0.79, "r²SCAN": {"site_without_the_guest": {"neighbours": "8 Ir at a mean 2.60 Å and 5 Al at a mean 3.08 Å", "Voronoi_volume_A3": 13.8}, "guest_to_neighbours_A": {"Ir": [2.39, 2.5, 2.53, 2.57, 2.58, 2.6, 2.6, 2.61], "Al": [2.98, 2.98, 3.05, 3.07, 3.46]}, "guest_Voronoi_volume_A3": 13.2, "largest_move_of_the_host_A": 0.12, "guest_Bader_charge_e": 1.28, "segregation_energy_eV": -1.1}}, {"form": "in place of Al, 1.5 Å from the plane (the roomiest site)", "such_places_per_nm2": 0.79, "r²SCAN": {"site_without_the_guest": {"neighbours": "8 Ir at a mean 2.75 Å and 4 Al at a mean 3.12 Å", "Voronoi_volume_A3": 18.0}, "guest_to_neighbours_A": {"Ir": [2.5, 2.51, 2.53, 2.56, 2.58, 2.69, 3.12], "Al": [2.9, 3.0, 3.09, 3.51]}, "guest_Voronoi_volume_A3": 17.3, "largest_move_of_the_host_A": 0.1, "guest_Bader_charge_e": 0.89, "segregation_energy_eV": -0.99}}, {"form": "in place of Al, 0.4 Å from the plane, towards the SiO2 (the tightest site)", "such_places_per_nm2": 0.79, "r²SCAN": {"site_without_the_guest": {"neighbours": "3 O at a mean 1.93 Å", "Voronoi_volume_A3": 12.2}, "guest_off_that_site_A": 0.65, "guest_to_neighbours_A": {"O": [1.64, 1.73]}, "guest_Voronoi_volume_A3": 12.6, "largest_move_of_the_host_A": 0.42, "guest_Bader_charge_e": 2.37, "segregation_energy_eV": -0.83}}], "lowest_form": {"segregation_energy_eV": {"r²SCAN": -1.43, "PBEsol": -1.24, "RPBE": -1.25}, "agreement": "The methods agree on the sign. In r²SCAN, PBEsol and RPBE the interface binds the guest. They span 0.19 eV, or 13% of the largest."}, "cohesion": {"method": "The cell is parted between its two materials by 13 Å of vacuum, with a dipole correction, and relaxed. The change in the work of separation is the guest's energy on the faces less that in its lowest form at the interface (Rice and Wang's measure), so a positive one strengthens it and a negative one embrittles it. This is ideal brittle parting, with no plasticity, and it matters only as far as the guest gathers there. r²SCAN relaxed 5 of the potential's forms on the faces. The two materials stay joined at the cell's second interface.", "lab_check": "This sort missed its lab check, of the sign of a guest's effect on adhesion. With the guest in the lowest form that counted on either face, r²SCAN (in some cases r²SCAN+rVV10) had the right sign in 12 of 13 cases where it lowers a measured adhesion, and in 6 of 11 where it raises one (3 of 11 before we found values on oxides' faces unsound, and stopped counting them). With the guest kept on the wire's face those were 9 of 13 and 9 of 11. Most of the measurements are loose, and a bare face can be far more reactive than a real one.", "doubts": ["The bare oxygen-rich face is far more reactive than a real one, and the lowest way of pairing its oxygens wasn't searched for.", "Some of these results are doubtful; see the notes after them."], "with_the_guest_on_the_face_of_the_wire": {"form": "in place of Al, 0.2 Å beneath the outermost plane of the face of IrAl", "r²SCAN": {"site_without_the_guest": {"neighbours": "3 Ir at a mean 2.44 Å and 2 Al at a mean 3.37 Å"}, "guest_to_neighbours_A": {"Ir": [2.25, 2.39, 2.39], "Al": [3.04, 3.63]}, "largest_move_of_the_host_A": 0.07, "guest_Bader_charge_e": 0.99, "change_in_work_function_eV": 0.13, "segregation_energy_eV": -1.85}, "change_in_work_of_separation_eV_per_guest": {"r²SCAN": -0.42, "PBEsol": -0.33, "RPBE": -0.45}, "at_this_coverage": {"r²SCAN": {"J_m2": -0.05, "percent_of_the_clean_work": -0.8}}, "agreement": "The methods agree on the sign. In r²SCAN, PBEsol and RPBE it lowers the work of this parting, which may not be the easiest. They span 0.12 eV, or 27% of the largest."}, "with_the_guest_on_the_face_of_the_other_material": "No value is given. That parting may be the easier one.", "notes_on_the_results": {"doubts": ["In r²SCAN, on the faces, the cell without the guest is magnetic, which may be an artefact.", "The clean IrAl parts more easily within itself, so this isn't where the joint would break, and its own atoms may also gain by staying on the other face.", "So its faces are metastable, and the value of a guest that disturbs them is unsure by up to about 3.0 eV."]}}, "structure": {"about": "The lowest form at the interface, relaxed in r²SCAN, in Å, from the guest outwards. The interface is normal to z.", "cell": [[0.0, 8.467, 0.0], [-14.968, 0.0, 0.0], [-0.596, -0.987, 24.381]], "atoms": "Si 0.00 0.00 0.00; Ir -1.54 1.88 0.01; Ir 1.37 2.02 0.01; Ir -1.52 -1.93 -0.02; Ir 1.37 -2.07 -0.03; Ir 1.44 -0.03 -2.06; Ir -1.55 -0.02 -2.11; Al -0.06 2.10 -2.08; Al -0.06 -2.14 -2.06; Al 2.88 -0.22 0.83; Al -0.02 -2.31 2.03; Al -3.36 -0.18 0.72; O 2.39 0.30 2.62; O 0.35 -1.28 3.34; Al 2.63 2.04 2.12; O -3.17 0.32 2.55; Si 1.35 -0.16 3.85; Al 2.95 2.08 -1.95; Al -2.88 2.05 2.09; Al -0.05 -0.03 -4.12; Al 2.97 -2.13 -1.98; Ir -0.18 4.16 0.39; Al -3.05 2.07 -1.98; Al -3.03 -2.14 -2.06; O 0.52 1.13 4.36; O -0.35 -3.95 2.60; Ir 4.32 2.00 0.19; Ir 1.46 2.08 -4.13; Ir 4.42 -0.02 -2.00; Ir 1.41 4.21 -1.98; Ir 1.46 -2.16 -4.13; Ir 4.46 -2.03 0.08; Ir -1.56 2.09 -4.16; Ir -1.51 4.21 -2.04; Ir -1.55 -2.17 -4.17; Ir -4.53 -0.04 -2.03; Ir -4.48 2.18 0.10; Ir -4.49 -2.30 -0.04; Al 2.98 -0.03 -4.09; Al -2.85 -4.22 0.17; O -2.36 2.96 3.43; Al 2.99 -4.17 0.16; Al -3.06 -0.04 -4.13; O 2.65 2.93 3.56; Si -3.96 -0.21 3.92; O 2.25 -0.68 5.09; Si -1.28 4.06 3.86; O -2.82 -0.67 4.97; O -2.04 -3.10 4.42; Al -0.03 4.19 -4.12; Si 0.25 2.13 5.60; Ir -6.00 -0.03 0.35; Al 6.04 0.04 0.81; O -0.27 3.54 5.02; O -4.97 -1.38 3.53; O 2.92 -3.18 4.64; Al -5.65 -2.01 2.09; Ir 1.45 -0.04 -6.20; Si -2.29 -2.05 5.62; Ir 4.45 2.09 -4.11; Al 5.28 -2.83 2.29; Ir -1.55 -0.03 -6.24; Ir 4.45 -2.16 -4.11; Ir 4.45 4.20 -2.01; Ir -4.49 4.19 -2.07; O 5.24 -1.57 3.49; Ir -4.53 2.07 -4.15; Ir -4.54 -2.16 -4.15; Al 2.95 4.20 -4.06; Al 5.92 2.08 -1.93; Al -0.04 2.08 -6.26; Al 5.95 -2.13 -1.96; Al -3.05 4.19 -4.12; Al -0.05 -2.15 -6.26; O -4.74 1.06 4.51; Al -6.00 2.11 -2.01; O 6.14 0.70 2.59; Si 2.70 -2.06 5.78; Al -6.06 -2.17 -1.96; O -0.91 -1.79 6.42; O -0.90 1.55 6.57; Si 3.68 3.91 4.28; O 4.97 0.83 4.84; Al 6.09 2.64 2.36; O 1.61 2.36 6.45; Si 5.89 -0.19 3.98; Al 5.94 -0.03 -4.03; Al 2.96 2.09 -6.23; Al 2.96 -2.15 -6.24; Al -6.04 -0.04 -4.07; Al -3.06 2.08 -6.28; Al -3.04 -2.15 -6.28; Ir 6.01 4.17 0.38; O 4.94 -4.34 3.24; Al -6.07 4.14 0.71; O -5.92 -3.80 2.52; O 1.59 -2.53 6.85; Ir 4.46 -0.03 -6.18; O -3.44 2.40 6.37; Ir 1.46 4.20 -6.20; Ir -1.54 4.18 -6.24; Ir -4.54 -0.05 -6.23; Ir 7.41 -2.12 0.11; Ir 7.46 -0.04 -1.97; Ir -7.46 2.07 -0.01; Si -4.88 2.17 5.67; O 4.35 3.30 5.61; Si 0.13 -2.37 7.51; Si -2.30 1.79 7.35; O -3.41 -2.62 6.64; O 4.07 -1.80 6.56; Si 4.97 1.88 6.07; O -5.42 3.52 4.95; Si 2.52 1.87 7.68; Al -0.03 -0.06 -8.34; Al 5.96 4.20 -4.08; O 3.98 1.34 7.22; Al -6.03 4.20 -4.08; O -2.73 0.36 7.96; O 1.82 0.61 8.37; Si -6.57 4.04 3.92; O 7.38 2.89 3.52; Ir 1.45 2.09 -8.29; Ir 4.44 4.20 -6.18; Ir 1.45 -2.15 -8.31; O 7.16 -0.60 4.93; Ir -1.55 -2.15 -8.33; Ir -1.55 2.06 -8.36; Ir 7.44 2.07 -4.11; Ir 7.44 -2.14 -4.12; Ir 7.43 4.21 -2.02; Ir -4.54 4.20 -6.24; Al 2.96 -0.03 -8.28; O -5.92 -1.78 6.36; Al 5.94 2.09 -6.24; Al 5.96 -2.14 -6.22; O 0.18 -1.37 8.79; O -0.33 -3.81 8.05; Al -6.03 2.09 -6.26; Al -3.04 -0.05 -8.43; Al -6.04 -2.15 -6.27; Si -4.81 -2.36 7.39; O -5.93 1.67 6.80; O -7.32 -3.15 4.57; O -2.10 2.83 8.58; Al -0.03 4.20 -8.33; O 6.45 2.13 6.62; Si 5.17 -2.29 7.62; Si -7.36 -1.98 5.68; Si 0.97 -0.16 9.49; Ir 4.46 -2.13 -8.27; O 2.71 3.08 8.74; Ir 4.45 2.08 -8.31; Ir 7.43 -0.03 -6.20; Ir -4.52 2.07 -8.33; Ir -4.54 -2.17 -8.35; Al 2.96 4.18 -8.31; O 6.57 -2.45 6.85; Al -3.01 4.19 -8.38; O -4.65 -1.28 8.58; Si -3.63 -0.18 9.18; O 4.68 -3.66 8.35; O -0.04 0.85 10.22; Al 5.96 -0.05 -8.36; Al -6.05 -0.03 -8.29; Si -1.25 -4.44 9.22; O -5.27 -3.77 8.02; O 5.29 -1.17 8.77; Ir 1.54 0.20 -10.29; Ir -1.43 0.02 -10.36; Ir 7.45 4.19 -6.20; O -2.22 -3.32 9.84; Si -7.30 1.84 7.64; Al -0.08 2.12 -10.52; O -2.75 -0.84 10.35; O -4.42 1.07 9.80; O 2.01 -0.71 10.61; O 2.71 -3.21 10.13; O -0.31 3.47 10.41; Si 3.68 -4.31 9.43; Al 5.93 4.21 -8.28; Al 2.92 -2.12 -10.43; Al -6.01 4.16 -8.42; Ir 4.38 0.08 -10.29; Ir 1.49 4.31 -10.29; Al -3.01 2.00 -10.67; Al 0.19 -2.06 -11.08; Ir -1.42 4.44 -10.32; Ir -4.69 0.17 -10.31; Ir 7.43 2.11 -8.30; Al -3.10 -2.05 -10.74; Ir 7.45 -2.16 -8.32; Si 6.26 -0.13 9.52; O -7.65 0.49 8.47; Si -0.10 2.10 11.24; O 5.29 1.00 10.15; Si -2.55 -2.28 11.05; Al 2.89 2.24 -11.09; O -7.19 3.06 8.69; Si 2.48 -2.10 11.27; Si -6.13 -4.33 9.27; O 4.56 3.44 10.59; Ir -4.43 4.27 -10.36; Ir 4.48 4.44 -10.27; O -5.19 3.44 10.38; O 1.96 -1.57 -11.97; Al 5.85 2.08 -10.55; Si -5.03 1.96 10.99; Al -6.01 -2.27 -10.48; O -1.29 -2.11 12.09; O 1.28 2.20 12.12; O -0.69 2.84 -12.05; O -6.92 -3.11 9.94; Si 5.01 2.08 11.29; Ir 7.50 0.16 -10.29; Al 5.68 -1.95 -11.25; O -3.79 -2.79 11.91; O 7.01 -0.87 10.73; O 3.84 -1.94 12.15; O -3.48 3.03 -12.06; O 4.48 2.62 -11.97; Al -6.40 2.27 -11.28; O -6.41 1.33 11.48; O -5.93 -1.19 -11.90; Ir 7.30 4.36 -10.30; O 6.19 -3.19 11.81; Si -7.54 -2.35 11.21; O 6.84 3.01 -11.99"}, "notes_on_the_results": {"doubts": ["The clean interface is only metastable. ", "In r²SCAN, at the interface, the cell without the guest is magnetic, which may be an artefact."]}, "run_times": ["relaxations with the learned potential PET-MAD, which propose the guest's sites, 3 runs (128 to 228 atoms): 43 to 737 s each on 16 vCPUs (AMD EPYC, Intel Xeon).", "r²SCAN relaxation, 2 runs (128 atoms): 139 to 210 s each on 8 vCPUs (AMD EPYC, Intel Xeon).", "r²SCAN single point, with a search for lower electronic states, in the DFT code, 3 runs (128 to 228 atoms): 34 to 249 s each on one H200.", "r²SCAN single point, with a search for lower electronic states, in the DFT code (128 atoms): 413 s on 16 vCPUs (AMD EPYC).", "PBEsol stresses of the perfect crystal, for its lattice, in the DFT code (2 atoms): 8 s on 16 vCPUs (AMD EPYC).", "PBEsol single point, with a search for lower electronic states, in the DFT code, 2 runs (128 atoms): 102 to 143 s each on 16 vCPUs (AMD EPYC, Intel Xeon).", "RPBE stresses of the perfect crystal, for its lattice, in the DFT code (2 atoms): 8 s on 16 vCPUs (AMD EPYC).", "RPBE single point, with a search for lower electronic states, in the DFT code (128 atoms): 290 s on 16 vCPUs (Intel Xeon).", "RPBE single point, with a search for lower electronic states, in the DFT code, 3 runs (128 to 228 atoms): 27 to 86 s each on one H200.", "r²SCAN relaxation, 2 runs (228 atoms): 20 to 34 s each on one H200.", "r²SCAN relaxation, 11 runs (228 atoms): 304 to 775 s each on 16 vCPUs (AMD EPYC, Intel Xeon).", "r²SCAN single point, with a search for lower electronic states, in the DFT code, 10 runs (228 atoms): 70 to 180 s each on one H100.", "PBEsol single point, with a search for lower electronic states, in the DFT code, 3 runs (228 atoms): 43 to 73 s each on one H100.", "PBEsol single point, with a search for lower electronic states, in the DFT code, 2 runs (228 atoms): 28 to 55 s each on one H200.", "RPBE single point, with a search for lower electronic states, in the DFT code, 3 runs (228 atoms): 36 to 83 s each on one H100.", "r²SCAN relaxation, 6 runs (228 atoms): 18 to 28 s each on one H100."]}